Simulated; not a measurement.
{"material": "amorphous Zr₅₈Si₂₃Ti₁₉ oxide", "nominal_atomic_percent": {"O": 66.67, "Si": 7.67, "Ti": 6.33, "Zr": 19.33}, "how_its_cells_were_made": "The learned potential PET-MAD-S 1.6 cooled 6 melts of about 100 atoms (starting temperature 3500 to 4400 K) at 77 to 97 K/ps, with its pressure corrected to DFT's, to 45% of their starting temperature, and then to 300 K in a few ps. VASP, in r²SCAN+rVV10 without spin, then relaxed each glass's atoms and volume at 0 K. Springs kept the hot anions from pairing. So fast a quench leaves more disorder than a real glass has, and the composition may really crystallise or unmix.", "cell": "Number 4 of 6. One cell's values scatter about the glass's.", "atoms_in_the_cell": {"O": 66, "Si": 8, "Ti": 6, "Zr": 19}, "structure": {"method": "A learned potential's quench, last relaxed in r²SCAN+rVV10 by our DFT code.", "cubic_cell_side_angstrom": 10.919, "positions_angstrom": {"O": [[0.02, 6.45, 4.58], [3.27, 5.98, 9.15], [7.09, 0.67, 3.88], [2.45, 0.77, 5.14], [0.06, 7.68, 9.97], [2.18, 10.83, 2.81], [5.07, 9.85, 7.82], [1.21, 5.77, 7.12], [5.12, 10.08, 1.64], [10.46, 10.87, 5.75], [4.14, 9.13, 4.19], [2.25, 0.12, 10.81], [6.92, 6.79, 5.87], [0.23, 1.77, 1.46], [9.74, 1.69, 4.01], [7.44, 10.51, 6.33], [6.01, 1.81, 7.53], [3.4, 5.92, 5.84], [3.12, 8.3, 7.11], [6.97, 4.47, 6.88], [0.02, 1.92, 9.31], [8.67, 1.22, 1.75], [7.6, 4.86, 1.12], [1.66, 3.19, 7.88], [6.78, 8.07, 8.63], [4.81, 0.44, 5.45], [0.28, 8.11, 7.08], [9.95, 3.71, 2.4], [8.9, 6.39, 9.7], [8.29, 1.15, 8.67], [2.08, 3.14, 10.79], [9.12, 4.55, 4.71], [6.88, 2.35, 0.29], [4.54, 8.51, 10.36], [1.45, 10.68, 7.92], [3.54, 1.18, 7.89], [4.2, 3.4, 8.99], [9.09, 8.66, 4.96], [7.77, 9.61, 2.57], [2.06, 5.8, 0.42], [0.12, 4.64, 9.43], [1.67, 9.3, 5.3], [5.03, 6.65, 3.81], [9.13, 6.32, 7.09], [6.31, 7.72, 1.31], [8.91, 8.09, 0.84], [4.3, 3.52, 6.47], [7.91, 6.89, 3.06], [10.35, 10.51, 10.79], [0.5, 3.51, 4.99], [9.85, 3.37, 7.39], [1.02, 8.39, 1.5], [10.52, 6.04, 1.06], [10.6, 10.37, 3.09], [6.21, 4.37, 4.02], [7.32, 10.67, 10.55], [5.04, 1.54, 2.46], [3.79, 7.84, 1.82], [8.03, 2.21, 5.93], [7.31, 4.27, 9.42], [1.28, 4.8, 2.5], [5.28, 6.12, 7.73], [9.28, 3.2, 10.81], [4.79, 4.95, 1.14], [2.38, 7.12, 3.67], [9.23, 9.67, 8.21]], "Si": [[9.8, 7.07, 10.9], [7.78, 8.12, 1.98], [3.88, 7.72, 3.46], [9.88, 2.07, 2.43], [4.95, 8.61, 0.97], [7.72, 3.72, 0.02], [4.54, 2.46, 7.69], [0.16, 3.33, 8.46]], "Ti": [[9.64, 3.01, 5.43], [10.75, 9.87, 7.3], [6.59, 0.93, 5.62], [1.48, 6.71, 1.83], [0.02, 4.75, 3.83], [1.06, 10.73, 4.46]], "Zr": [[0.86, 10.38, 1.23], [7.74, 2.92, 7.86], [6.62, 0.69, 1.61], [8.88, 10.45, 4.19], [2.0, 1.29, 9.34], [3.53, 4.59, 10.64], [1.75, 7.23, 5.73], [4.61, 7.91, 8.46], [6.22, 5.48, 2.42], [8.74, 6.77, 5.05], [2.99, 4.86, 7.52], [7.36, 6.15, 8.12], [10.69, 6.56, 8.36], [9.12, 1.02, 10.51], [7.22, 10.1, 8.5], [0.37, 4.01, 0.67], [4.03, 0.2, 3.5], [5.48, 5.37, 5.6], [3.32, 10.34, 6.64]]}}, "density": {"method": "The volume that VASP's r²SCAN+rVV10 gave after the learned potential's quench.", "known_error": "It was 4% from the measured density (root mean square) in 45 oxide glasses and dense films.", "g_per_cm3": 4.21}, "thermal_conductivity": {"method": "Calculated by the harmonic theory of Allen and Feldman, in r²SCAN+rVV10 without spin, by our plane-wave PAW DFT code. That relaxed the cell's atoms again at its volume, to 0.003 eV/Å, and found its force constants by perturbation theory, at 500 eV and Γ. They were interpolated to 4×4×4 wavevectors, with the long-ranged forces of the Born charges. A mode's diffusivity sums its couplings to the others by the heat flux, and we gave that sum's delta function a Gaussian's standard deviation of 1.2 meV, which is four spacings of the lower half of the modes. The modes have Bose–Einstein statistics, and the structure is frozen at every temperature. Anharmonicity, the long free paths of sound waves, any electrons' heat and a film's interfaces are left out.", "known_error": "It usually reads low, and it failed its check on films. For about 55 bulk oxide glasses at room temperature, it gave a median 0.8 of the measured value, and 0.65 to 1.1 for eight in ten. About a quarter of those were measured as diffusivities, which we multiplied by our own heat capacities. For 19 oxide and nitride films the median was 0.8 too, but that range was 0.5 to 1.6, and it predicted the changes between one laboratory's films no better than assuming none. In–Zn and In–Ga–Zn oxides read 0.45 to 0.75, and no oxide of Hf or Zr could be checked. Other temperatures are nearly unchecked, and the cold values can be much lower still, as Si₃N₄'s was at 100 K.", "at_300_k_w_per_m_k": 0.839, "along_x_y_and_z_at_300_k_w_per_m_k": [0.878, 0.743, 0.895], "by_temperature_w_per_m_k": {"100 K": 0.413, "150 K": 0.578, "200 K": 0.694, "250 K": 0.778, "300 K": 0.839, "400 K": 0.917, "500 K": 0.963, "600 K": 0.991}}, "dielectric_response": {"method": "Perturbation theory in r²SCAN+rVV10 by our DFT code, on a shifted 2×2×2 mesh, with the ions' part from the harmonic modes at Γ. One soft mode can dominate that part in a cell.", "known_error": "These weren't themselves checked against measurements. In 356 oxide cells both constants were a median 2% above those of a method in VASP, whose static constant erred by about 25% against measured oxides. That one was 1.6 to 1.8 times too high for five of nine films with much La or Zr, and only 0.4 to 0.6 of the four highest measured constants, those of Nb₂O₅, SrTa₂O₆, LaLuO₃ and a bismuth borate.", "electronic_dielectric_constant": 3.94, "static_dielectric_constant": 17.5, "mean_born_charges_e": {"O": -2.29, "Si": 3.51, "Ti": 4.41, "Zr": 5.08}}, "run_times": ["r²SCAN+rVV10 relaxation, perturbation theory with a field and Allen–Feldman sums in our DFT code (99 atoms): 452 s on 16 vCPUs (AMD EPYC)."]}